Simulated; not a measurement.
{"film": "amorphous In–Ga–Zn oxide (In:Ga:Zn = 2:1:2)", "defect": "one added F", "series": "Added F atoms in amorphous In–Ga–Zn oxide (In:Ga:Zn = 2:1:2), from site to site", "method": "Plane-wave PAW DFT in our DFT code, at the one k-point (¼, ¼, ¼) and at the film's own fixed lattice. r²SCAN found the structures, with the middle of a smooth cutoff at 330 eV in the searches and then at 540 eV. HSE06, DD-PBE0 and HISS are single points at those structures, at 510 eV. DD-PBE0 has 1/ε∞ = 0.265 of exact exchange, by the film's calculated ε∞, and HISS is a double range-separated hybrid. An even number of electrons was relaxed without spin, and then tested for a lower magnetic state in r²SCAN, but not in the hybrids. \"HSE06, relaxed\" is no single point, but has each structure converged again in HSE06. At each charge DFT relaxed starting structures about the site. Where a first round of those gave a form of the wanted sort, with an even number of electrons, a learned potential proposed more. The lowest form of that sort was taken, which needn't be the lowest in the cell. Where hops were searched, it then settled, step by step, into any lower minimum that it reaches with its charge kept, either over less than 0.2 eV or, if that minimum is no hop away, by a way no higher than its lowest hop. The film wasn't annealed about it. Only the ion F⁻ was searched, between the film's atoms or in the place of an O that it pushes out. The first starts lay within about 3.5 Å of the chosen O, and were followed wherever they relaxed to. A formation energy has the Fermi level at the same method's conduction edge, counts F from ½F₂ at rest, and has Kumagai and Oba's correction for a charge's images. The edges are from a 2×2×2 mesh through Γ. Electrons that spread over more than a quarter of the atoms are the band's, and give no value. Atoms' charges and spins, lengths and harmonic wavenumbers are r²SCAN's, the last with all but the defect's own atoms held. A free energy adds the ideal gases, those atoms' modes and an O₂'s spin states, less the chosen O's three modes for each O of the film that those atoms include or replace, and no other change in the film's vibrations or edges. To see whether the glass itself had relaxed, each of r²SCAN's forms was undone and relaxed, which can miss a gain. A form one hop away wasn't, and may include one. It's the end of a hop that was recorded, and others may end lower. In, Ga and Zn count as bonded to O, F or N within 2.65, 2.35 and 2.5 Å, and to Cl within 0.35 more. Two anions are bonded within 2.1 Å, or 2.3 with Cl. A metal's count of O leaves out an added O₂. Its bond to O is broken or made if it passes that length by 0.15 Å on both sides. Coordinates are in Å from the middle of the defect's anions, or from the O that has most of a lone hole, as are a form's distances to the chosen site and to other forms. The film's change leaves out any atom that is added or taken out, with its bonds.", "film's_making": "The film is modelled by 7 cubic, periodic and stoichiometric cells of 161 atoms, with no surface and no hydrogen of their own. A learned potential cooled each from a melt, at 10 K/ps from 1,900 to 700 K, at no pressure. 1 more of this film's cells was dropped for beginning to crystallise. r²SCAN relaxed the cells to zero pressure, though a cube keeps a shear stress of about 1 GPa, and aged them: it put a vacancy (neutral, and +2) or a proton at each O, or a hydride beside each metal atom, relaxed, undid that and relaxed again, and kept any form that was over 0.04 eV lower with no O–O or metal–metal bond. A wider search can still find lower ones. A sputtered or ALD film isn't made so, and its structure may differ.", "known_errors": "At 30 sites of ten such defects in three compositions, r²SCAN's search was repeated with up to twice the starts and other random shakes. Of their 55 forms, 51 kept their energy within 0.05 eV. The other four differed by 0.3 to 0.5 eV (20 to 35% of r²SCAN's mean gap), two each way, so a search can miss a lower form. In cells four times as large, relaxed again in r²SCAN at the lower cutoff and with no new search, 55 formation energies moved by 0.13 eV, and 39 levels by 0.12 (root mean squares; both about 9% of that gap). Those of charged added O, of two holes and of two trapped electrons moved by up to 0.5. At the same structures, 16 r²SCAN levels differed in VASP by 0.04 eV, and 47 formation energies by 0.08 (root mean squares; 3 and 6% of that gap).", "lab_check": "No energy or level of this defect in an amorphous film was compared with a measurement, so those and their trends with composition are unchecked. In crystals, the enthalpies of making ZnF₂ and GaF₃ from their metals' oxides and F₂, with O₂ given off, were compared with measured ones, at 298 K and with r²SCAN's harmonic modes. HSE06's were 2.5% off (0.05 eV for each F; a root mean square), within our bar of 0.2 eV, r²SCAN's and DD-PBE0's 3%, and HISS's 6%. HSE06's gap of amorphous InGaZnO₄ is 21% under measured ones, and DD-PBE0's and HISS's are 8 to 9% over.", "cell": {"atoms": "In28 Ga14 Zn28 O91", "side_Å": 12.72, "film's_density_g/cm³": 6.03}, "site": "cell 4, site 117, an O that was chosen at random, apart from its cell's others", "cell's_gap_eV": {"r²SCAN": 1.25, "HSE06": 2.37, "DD-PBE0": 3.21, "HISS": 3.31, "HSE06, relaxed": 2.43}, "calculated_static_permittivity_in_the_correction": 13.2, "charges": [{"charge": "−1", "starting_structures": "45", "it_is": "a fluoride ion", "its_anions": [{"atom": "F", "its_metals_(and_how_many_O_each_has)": "In at 2.14 Å (5 O), In at 2.19 Å (5 O)", "Bader_charge_e": -0.8}], "from_the_chosen_site_Å": 4.77, "film's_change": {"furthest_move": "O by 0.66 Å", "move_over_0.5_Å": "1 O", "bonds_made": "1 Zn–O"}, "atoms_within_3.5_Å_xyz": "F 0.00 0.00 0.00; In -2.03 0.28 -0.62; In -0.34 -1.49 1.57; Zn 2.16 0.72 -1.45; O 1.46 -1.01 -2.05; O -2.34 -0.74 1.14; O 1.70 -1.17 1.82; O 1.28 2.37 -0.86; Zn -0.19 -0.35 -2.83; O -1.84 1.95 1.05; O -1.13 1.32 -2.32; O -1.89 -1.31 -2.00; O -0.54 -3.08 0.09; In 0.06 2.99 1.00; O -0.74 0.05 3.12; O 1.08 1.99 2.56; O 3.45 0.30 0.09; Ga -0.06 2.81 -2.03; Zn -0.71 -2.86 -1.84", "its_own_atoms'_wavenumbers_cm⁻¹": [370, 329, 182], "formation_energy_eV": {"r²SCAN": -3.25, "HSE06": -3.17, "DD-PBE0": -3.56, "HISS": -3.79}, "of_which_the_images'_correction_in_r²SCAN_eV": 0.1, "to_add_for_a_free_energy_eV": {"against": "1 bar of F₂", "100 °C": 0.33, "250 °C": 0.45}}], "notes": ["At charge −1, relaxing in HSE06 led to another structure, with a move of 0.6 Å, so that has no value.", "HSE06's relaxation of the perfect film moved an atom by 0.7 Å, so its formation energies may include a change of the film's own."], "note_on_the_runs": "A run of rough relaxations has up to four, with the time of all and the steps of the longest.", "run_times": ["rough r²SCAN relaxations of a search, in our DFT code, 13 runs (161 to 162 atoms): 183 to 1,082 s each on 4 vCPUs (AMD EPYC, Intel Xeon).", "relaxations with a learned potential, and not DFT (162 atoms): 7 s on one shared H100.", "r²SCAN relaxation and single point, in our DFT code (162 atoms): 452 s on 8 vCPUs (Intel Xeon).", "single points in HSE06, DD-PBE0, HISS, with the search for lower states, in our DFT code (162 atoms): 64 s on one H100.", "HSE06 relaxation and single point, in our DFT code (162 atoms): 31 s on one H100.", "r²SCAN force constants by finite differences, in our DFT code, 2 runs (161 to 162 atoms): 234 to 246 s each on 8 vCPUs (AMD EPYC).", "the molecule F₂ in each method, with its modes, in our DFT code (2 atoms): 199 s on 8 vCPUs (AMD EPYC).", "rough r²SCAN relaxations of a search, in our DFT code (161 atoms): 46 s on 8 vCPUs (AMD EPYC).", "r²SCAN relaxation and single point, in our DFT code (161 atoms): 18 s on one H200.", "single points in HSE06, DD-PBE0, HISS, with the search for lower states, in our DFT code (161 atoms): 37 s on one H200.", "HSE06 relaxation and single point, in our DFT code (161 atoms): 30 s on one H200.", "single points in r²SCAN, HSE06, DD-PBE0, HISS, with the search for lower states, in our DFT code (161 atoms): 116 s on one H200.", "single points in HSE06, with the search for lower states, in our DFT code (161 atoms): 42 s on one H200."]}